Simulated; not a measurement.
{"molecule": "IrOI2", "what": "How diiodooxoiridium ionises, takes up an electron and breaks into ions, in the gas", "formula": "I2IrO", "about": "Each species is calculated as one molecule in vacuum, in its lowest form found. Molecules are chosen to fill series, and some have never been made.", "series": ["The ions of MOI2, in the gas", "The ions of Ir(O)X2, in the gas", "The ions of IrOₙI2, in the gas", "The ions of IrOIₙ, in the gas", "Ions by the loss of O from MOI2, in the gas", "Ions by the loss of O from Ir(O)X2, in the gas", "Ions by the loss of O from IrOIₙ, in the gas", "Ions by the loss of I from MOI2, in the gas", "Ions by the loss of X from Ir(O)X2, in the gas", "Ions by the loss of I from IrOₙI2, in the gas"], "method": {"program": "PySCF 2.15.1, with density fitting. Our own code converges most of its orbitals, by direct minimisation, moves the atoms, and does some of its sums in a faster order.", "structures": "Relaxed in ωB97X-D3(BJ) and def2-TZVP (def2-SVP on C and H past 12 atoms), with core potentials beyond Kr, and with diffuse s and p functions for an anion. Differences of its forces gave the harmonic vibrations. Hirshfeld's charges and spins rest on spherical, spin-restricted Hartree–Fock atoms in their ground configurations, with fractional fillings.", "search": "A neutral's shapes, conformers and spins were searched with the learned potential OrbMol-v2, and then with DFT. Each ion was relaxed in its likely spins, first in def2-SVP, from the neutral's structure, from forms that the potential proposed and, with up to 8 atoms, from stretched and bent ones. It's the lowest form that any start reached, even if its bonds changed. Other isomers weren't searched for, and may lie lower.", "energies": "Differences of single points on those structures, with all electrons and scalar relativity (X2C), in x2c-TZVPPall with diffuse s, p and d functions (on H, x2c-TZVPall with a diffuse s). Each electronic state is the lowest found in ωB97X-D3(BJ), and the other methods start from it. Open shells are unrestricted, and so is a singlet where that was found to lower it. The main method is ωB97M-V, whose VV10 term is added after convergence, and B2GP-PLYP is a double hybrid. Each species has the spin that is lowest in ωB97M-V, unless all three other functionals put another lower. PBE0, and r²SCAN more so, tend to spread a hole or an extra electron too widely, which makes such ions too stable. An anion counts only if it holds its electron, in ωB97M-V and at its own structure, since the energy of one that doesn't depends on the basis.", "CCSD(T)": "On BHandHLYP's determinant of the same state, in x2c-QZVPPall with diffuse s to f functions (on H, x2c-TZVPPall with diffuse s and p). The empty orbitals are cut to the natural ones with fillings over about 10⁻⁴, and MP2 adds the rest. The valence is correlated, with the outer core of groups 1 to 12 and the filled d shell of groups 13 and 14. It isn't extrapolated to a complete basis.", "shared_terms": "Every method's value includes the same spin–orbit shift, from two-component X2C with Boettger's screening, in a split-valence basis, with 30% exact and 70% non-collinear Slater exchange, whose spin part is scaled where a transition metal's spin would otherwise change. In tests that scaling itself lowered a state by up to 0.14 eV (2% of an ionisation energy), and which states had it isn't recorded. The shift can also miss much of a degenerate level's lowering, which matters most in small radicals of heavy metals. Adiabatic values and thresholds are for 0 K, with the same unscaled zero-point energies. Vertical ones have none. An affinity is positive where the anion lies below the neutral.", "neutrals_whose_search_was_refined_in_PBE0-D3(BJ)_in_dft": ["IrI2"]}, "checks_against_measurements": ["On 24 measured vertical ionisation energies of transition metals' compounds (d⁰ and d¹⁰ halides and oxides, metallocenes and two carbonyls), ωB97M-V is off by a mean of 0.22 eV (2.3%), which passes the limit of 5% that was set beforehand, as do its trends. It had no case like this one, so this counts as unchecked.", "On 23 measured adiabatic ionisation energies of transition metals' compounds (small oxides, carbonyls, Cp compounds and three monofluorides), ωB97M-V is off by a mean of 0.22 eV (2.9%), which passes the limit of 5% that was set beforehand, as do its trends. It had no case like this one, so this counts as unchecked.", "On 36 measured adiabatic electron affinities of transition metals' compounds (mostly oxides and carbonyls, with only two halides), ωB97M-V is off by a mean of 0.20 eV (9.8%), which passes the limit of 12% that was set beforehand, as do its trends. It had no case like this one, so this counts as unchecked.", "On 14 measured vertical detachment energies (two thirds of them of metal halides' closed-shell anions), ωB97M-V is off by a mean of 0.13 eV (2.7%), but that is too few to judge. It gave no value for 1 more. Its mean signed error is -2.0%, and its largest is 0.22 eV. Its differences between related molecules are 17% off, and 5 of the 5 that are clearly not zero have the right sign. The other methods' mean errors are PBE0-D3(BJ) 11.1% on 14, r²SCAN-D4 15.0% on 14, B2GP-PLYP-D3(BJ) 5.4% on 14, CCSD(T) 1.2% on 14.", "On 16 measured thresholds of dissociative ionisation (of halomethanes, three hydrides and three carbonyls), ωB97M-V is off by a mean of 0.25 eV (2.1%), which passes the limit of 3% that was set beforehand, as do its trends. It had no case like this one, so this counts as unchecked.", "Vertical affinities and the other thresholds have no check of their own."], "check_of_the_search": "120 of these molecules, of up to 25 atoms, were drawn at random and calculated again from other starts, with twice the search. Of 63 main-group ones, 59 kept their ionisation energies and adiabatic affinity within 0.05 eV (about 0.5% of an ionisation energy), and in 1 a value changed by over 0.2 eV or only one search found the ion. Of 57 with a transition metal, 54 kept their ionisation energies and adiabatic affinity within 0.05 eV (about 0.5% of an ionisation energy), and in none a value changed by over 0.2 eV or only one search found the ion.", "check_in_a_second_code": "Psi4 1.11 repeated ωB97M-V's single points for 56 small molecules drawn at random, from its own first guess and with no search for the electronic state. Of 99 adiabatic ionisation energies and affinities, 88 agree within 0.02 eV (about 0.2% of an ionisation energy, or 1% of an affinity), and 9 differ by over 0.1 eV. In 8 of those Psi4's total energies are the higher, as they would be if it stopped in a higher state. The median difference is 0.3 meV. ", "doubts": ["ωB97X-D3(BJ)'s bonds from iodine to heavy atoms are often 1 to 2% shorter than PBE0-D3(BJ)'s, and probably too short and stiff. We estimate that this lowers every method's vertical affinity and detachment energy by about 0.05 eV for each iodine, and by up to 0.3 eV (10 to 17%) in SnI4.", "Some of these results are doubtful; see the notes after them."], "ionisation": {"vertical_ionisation_energy": {"eV": {"ωB97M-V": 9.12, "PBE0-D3(BJ)": 8.82, "r²SCAN-D4": 8.57, "B2GP-PLYP-D3(BJ)": 8.66, "CCSD(T)": 8.84}, "agreement": "They agree on its sign, and span 0.55 eV (6% of ωB97M-V's).", "of_which_eV": {"spin–orbit": -0.12}}, "adiabatic_ionisation_energy": {"eV": {"ωB97M-V": 9.07, "PBE0-D3(BJ)": 8.79, "r²SCAN-D4": 8.57, "B2GP-PLYP-D3(BJ)": 8.48, "CCSD(T)": 8.65}, "agreement": "They agree on its sign, and span 0.59 eV (7% of ωB97M-V's).", "of_which_eV": {"zero-point": 0.01, "spin–orbit": -0.06}}, "the_ion's_relaxation_from_the_neutral's_structure_in_ωB97M-V_eV": -0.11, "the_orbital_that_is_emptied_in_ωB97M-V": {"percent_on": {"I 5p": 64, "Ir 5d": 35}, "rms_radius_Å": 2.3, "without_that_electron_it_is_a": "triplet"}}, "attachment": {"vertical_electron_affinity": {"eV": {"ωB97M-V": 2.71, "PBE0-D3(BJ)": 2.51, "r²SCAN-D4": 2.36, "B2GP-PLYP-D3(BJ)": 2.34, "CCSD(T)": 2.51}, "agreement": "They agree on its sign, and span 0.37 eV (14% of ωB97M-V's).", "of_which_eV": {"spin–orbit": 0.18}}, "adiabatic_electron_affinity": {"eV": {"ωB97M-V": 3.03, "PBE0-D3(BJ)": 2.83, "r²SCAN-D4": 2.71, "B2GP-PLYP-D3(BJ)": 2.7, "CCSD(T)": 2.83}, "agreement": "They agree on its sign, and span 0.33 eV (11% of ωB97M-V's).", "of_which_eV": {"zero-point": 0.02, "spin–orbit": -0.04}}, "anion's_vertical_detachment_energy": {"eV": {"ωB97M-V": 3.44, "PBE0-D3(BJ)": 3.25, "r²SCAN-D4": 3.05, "B2GP-PLYP-D3(BJ)": 3.12, "CCSD(T)": 3.13}, "agreement": "They agree on its sign, and span 0.39 eV (11% of ωB97M-V's).", "of_which_eV": {"spin–orbit": -0.17}}, "the_ion's_relaxation_from_the_neutral's_structure_in_ωB97M-V_eV": -0.51, "the_extra_electron's_orbital_in_the_relaxed_anion_in_ωB97M-V": {"percent_on": {"Ir 5d": 46, "I 5p": 29, "O 2p": 24}, "rms_radius_Å": 2.0, "without_that_electron_it_is_a": "doublet"}}, "breaking": {"a_threshold_is": "The least energy that an electron has to bring, for two parts at rest in their lowest forms. An ion can appear later than that, since no barrier or rate of breaking is calculated, and attachment happens only at the molecule's resonances, which aren't calculated either. A negative threshold means that the step gives out energy. To break a bond into neutrals or an ion pair, an electron usually has to excite the molecule first, which can take several eV more than the energy given. Only the breaks that are listed were calculated, and another, such as one within a ligand or the loss of H2 or HX, may need less.", "breaks": [{"parts": [{"species": "IrI2", "name": "iridium diiodide", "spins": {"IrI2": "quartet", "IrI2⁺": "triplet", "IrI2⁻": "triplet"}, "in_ωB97M-V_eV": {"adiabatic ionisation energy": 9.14, "adiabatic electron affinity": 3.38}}, {"species": "O", "name": "oxygen atom", "spins": {"O": "triplet", "O⁺": "quartet", "O⁻": "doublet"}, "in_ωB97M-V_eV": {"adiabatic ionisation energy": 13.79, "adiabatic electron affinity": 1.47}}], "thresholds": [{"bond dissociation energy at 0 K": "IrOI2 → IrI2 + O", "eV": {"ωB97M-V": 4.13, "PBE0-D3(BJ)": 4.34, "r²SCAN-D4": 4.76, "B2GP-PLYP-D3(BJ)": 4.8, "CCSD(T)": 4.45}, "agreement": "They agree on its sign, and span 0.67 eV (16% of ωB97M-V's).", "of_which_eV": {"zero-point": -0.08, "spin–orbit": -0.24}}, {"dissociative ionisation": "e⁻ + IrOI2 → IrI2⁺ + O + 2 e⁻", "eV": {"ωB97M-V": 13.27, "PBE0-D3(BJ)": 13.3, "r²SCAN-D4": 13.68, "B2GP-PLYP-D3(BJ)": 13.57, "CCSD(T)": 13.39}, "agreement": "They agree on its sign, and span 0.41 eV (3% of ωB97M-V's).", "of_which_eV": {"zero-point": -0.08, "spin–orbit": -0.25}, "dissociation_energy_of_IrOI2⁺_into_these_in_ωB97M-V_eV": 4.2}, {"dissociative ionisation": "e⁻ + IrOI2 → IrI2 + O⁺ + 2 e⁻", "eV": {"ωB97M-V": 17.91, "PBE0-D3(BJ)": 18.17, "r²SCAN-D4": 18.45, "B2GP-PLYP-D3(BJ)": 18.44, "CCSD(T)": 17.96}, "agreement": "They agree on its sign, and span 0.54 eV (3% of ωB97M-V's).", "of_which_eV": {"zero-point": -0.08, "spin–orbit": -0.24}, "dissociation_energy_of_IrOI2⁺_into_these_in_ωB97M-V_eV": 8.85}, {"dissociative attachment": "e⁻ + IrOI2 → IrI2⁻ + O", "eV": {"ωB97M-V": 0.75, "PBE0-D3(BJ)": 1.18, "r²SCAN-D4": 1.7, "B2GP-PLYP-D3(BJ)": 1.54, "CCSD(T)": 1.19}, "agreement": "They agree on its sign, and span 0.95 eV (127% of ωB97M-V's).", "of_which_eV": {"zero-point": -0.09, "spin–orbit": -0.36}, "dissociation_energy_of_IrOI2⁻_into_these_in_ωB97M-V_eV": 3.78}, {"dissociative attachment": "e⁻ + IrOI2 → IrI2 + O⁻", "eV": {"ωB97M-V": 2.66, "PBE0-D3(BJ)": 2.97, "r²SCAN-D4": 3.27, "B2GP-PLYP-D3(BJ)": 3.42, "CCSD(T)": 3.06}, "agreement": "They agree on its sign, and span 0.76 eV (29% of ωB97M-V's).", "of_which_eV": {"zero-point": -0.08, "spin–orbit": -0.25}, "dissociation_energy_of_IrOI2⁻_into_these_in_ωB97M-V_eV": 5.69}, {"ion pair": "e⁻ + IrOI2 → IrI2⁺ + O⁻ + e⁻", "eV": {"ωB97M-V": 11.8, "PBE0-D3(BJ)": 11.93, "r²SCAN-D4": 12.19, "B2GP-PLYP-D3(BJ)": 12.19, "CCSD(T)": 12.0}, "agreement": "They agree on its sign, and span 0.39 eV (3% of ωB97M-V's).", "of_which_eV": {"zero-point": -0.08, "spin–orbit": -0.25}}]}, {"parts": [{"species": "IrOI", "name": "iodooxoiridium", "spins": {"IrOI": "singlet", "IrOI⁺": "doublet", "IrOI⁻": "doublet"}, "in_ωB97M-V_eV": {"adiabatic ionisation energy": 9.36, "adiabatic electron affinity": 2.78}}, {"species": "I", "name": "iodine atom", "spins": {"I": "doublet", "I⁺": "triplet", "I⁻": "singlet"}, "in_ωB97M-V_eV": {"adiabatic ionisation energy": 10.32, "adiabatic electron affinity": 2.92}}], "thresholds": [{"bond dissociation energy at 0 K": "IrOI2 → IrOI + I", "eV": {"ωB97M-V": 2.13, "PBE0-D3(BJ)": 2.45, "r²SCAN-D4": 2.52, "B2GP-PLYP-D3(BJ)": 2.52, "CCSD(T)": 2.17}, "agreement": "They agree on its sign, and span 0.39 eV (18% of ωB97M-V's).", "of_which_eV": {"zero-point": -0.03, "spin–orbit": -0.59}}, {"dissociative ionisation": "e⁻ + IrOI2 → IrOI⁺ + I + 2 e⁻", "eV": {"ωB97M-V": 11.48, "PBE0-D3(BJ)": 11.61, "r²SCAN-D4": 11.58, "B2GP-PLYP-D3(BJ)": 11.81, "CCSD(T)": 11.5}, "agreement": "They agree on its sign, and span 0.33 eV (3% of ωB97M-V's).", "of_which_eV": {"zero-point": -0.03, "spin–orbit": -0.45}, "dissociation_energy_of_IrOI2⁺_into_these_in_ωB97M-V_eV": 2.42}, {"dissociative ionisation": "e⁻ + IrOI2 → IrOI + I⁺ + 2 e⁻", "eV": {"ωB97M-V": 12.45, "PBE0-D3(BJ)": 12.81, "r²SCAN-D4": 12.9, "B2GP-PLYP-D3(BJ)": 12.79, "CCSD(T)": 12.43}, "agreement": "They agree on its sign, and span 0.47 eV (4% of ωB97M-V's).", "of_which_eV": {"zero-point": -0.03, "spin–orbit": -0.8}, "dissociation_energy_of_IrOI2⁺_into_these_in_ωB97M-V_eV": 3.38}, {"dissociative attachment": "e⁻ + IrOI2 → IrOI⁻ + I", "eV": {"ωB97M-V": -0.65, "PBE0-D3(BJ)": -0.24, "r²SCAN-D4": -0.12, "B2GP-PLYP-D3(BJ)": -0.1, "CCSD(T)": -0.53}, "agreement": "They agree on its sign, and span 0.55 eV (85% of ωB97M-V's).", "of_which_eV": {"zero-point": -0.04, "spin–orbit": -0.45}, "dissociation_energy_of_IrOI2⁻_into_these_in_ωB97M-V_eV": 2.38}, {"dissociative attachment": "e⁻ + IrOI2 → IrOI + I⁻", "eV": {"ωB97M-V": -0.8, "PBE0-D3(BJ)": -0.52, "r²SCAN-D4": -0.48, "B2GP-PLYP-D3(BJ)": -0.39, "CCSD(T)": -0.77}, "agreement": "They agree on its sign, and span 0.41 eV (51% of ωB97M-V's).", "of_which_eV": {"zero-point": -0.03, "spin–orbit": -0.28}, "dissociation_energy_of_IrOI2⁻_into_these_in_ωB97M-V_eV": 2.23}, {"ion pair": "e⁻ + IrOI2 → IrOI⁺ + I⁻ + e⁻", "eV": {"ωB97M-V": 8.56, "PBE0-D3(BJ)": 8.64, "r²SCAN-D4": 8.58, "B2GP-PLYP-D3(BJ)": 8.9, "CCSD(T)": 8.56}, "agreement": "They agree on its sign, and span 0.34 eV (4% of ωB97M-V's).", "of_which_eV": {"zero-point": -0.03, "spin–orbit": -0.15}}]}], "notes": ["In ωB97M-V the lowest dissociative ionisation here is e⁻ + IrOI2 → IrOI⁺ + I + 2 e⁻, at 11.48 eV. It's the lowest in the other methods too.", "In ωB97M-V the lowest dissociative attachment here is e⁻ + IrOI2 → IrOI + I⁻, at -0.80 eV. It's the lowest in the other methods too."]}, "structures": [{"species": "IrOI2", "spin": "doublet", "⟨S²⟩_in_ωB97M-V": 0.76, "spins_relaxed": ["doublet", "quartet", "sextet"], "starts_relaxed": {"by the learned potential": 30, "by DFT": 15}, "in_ωB97X-D3(BJ)": {"parts": [{"part": "Ir", "count": 1, "Hirshfeld_charge_e": 0.23, "Hirshfeld_spin": 0.58}, {"part": "O", "count": 1, "distances_Å": {"Ir–O": 1.662}, "Hirshfeld_charge_e": -0.17, "Hirshfeld_spin": 0.38}, {"part": "I", "count": 2, "distances_Å": {"Ir–I": 2.485}, "Hirshfeld_charge_e": -0.03, "Hirshfeld_spin": 0.02}], "angles_degrees": {"I–Ir–I": [119], "I–Ir–O": [121]}, "zero_point_energy_eV": 0.117, "harmonic_wavenumbers_cm⁻¹": "58 98 179 218 269 1063", "atoms_Å": "Ir 0.000 0.000 0.000; O -0.520 0.447 -1.514; I -1.555 0.046 1.937; I 2.348 -0.726 0.366"}}, {"species": "IrOI2⁺", "spin": "singlet", "spins_relaxed": ["singlet", "triplet", "quintet"], "electronic_energies_of_other_low_spins_over_this_one_eV": {"triplet": {"ωB97M-V": 0.07, "PBE0-D3(BJ)": 0.05, "r²SCAN-D4": 0.04, "B2GP-PLYP-D3(BJ)": 0.23}}, "starts_relaxed": {"by the learned potential": 44, "by DFT": 17}, "in_ωB97X-D3(BJ)": {"parts": [{"part": "Ir", "count": 1, "Hirshfeld_charge_e": 0.44}, {"part": "O", "count": 1, "distances_Å": {"Ir–O": 1.628}, "Hirshfeld_charge_e": -0.03}, {"part": "I", "count": 1, "distances_Å": {"Ir–I": 2.433}, "Hirshfeld_charge_e": 0.29}, {"part": "I", "count": 1, "distances_Å": {"Ir–I": 2.433}, "Hirshfeld_charge_e": 0.29}], "angles_degrees": {"I–Ir–I": [110], "I–Ir–O": [125]}, "zero_point_energy_eV": 0.122, "harmonic_wavenumbers_cm⁻¹": "70 128 167 248 263 1089", "atoms_Å": "Ir 0.000 0.000 0.000; O -0.638 0.384 -1.448; I -1.227 -0.007 2.101; I 2.315 -0.649 0.371"}}, {"species": "IrOI2⁻", "spin": "triplet", "⟨S²⟩_in_ωB97M-V": 2.01, "spins_relaxed": ["singlet", "triplet", "quintet"], "electronic_energies_of_other_low_spins_over_this_one_eV": {"singlet": {"ωB97M-V": 0.25, "PBE0-D3(BJ)": 0.25, "r²SCAN-D4": 0.25, "B2GP-PLYP-D3(BJ)": 0.23, "note": "This is a mixture of spins (⟨S²⟩ is 0.85 in ωB97M-V), so the pure singlet's gap may differ much. It's probably about twice as large."}}, "starts_relaxed": {"by the learned potential": 60, "by DFT": 19}, "in_ωB97X-D3(BJ)": {"parts": [{"part": "Ir", "count": 1, "Hirshfeld_charge_e": 0.04, "Hirshfeld_spin": 1.15}, {"part": "O", "count": 1, "distances_Å": {"Ir–O": 1.714}, "Hirshfeld_charge_e": -0.3, "Hirshfeld_spin": 0.7}, {"part": "I", "count": 2, "distances_Å": {"Ir–I": 2.589}, "Hirshfeld_charge_e": -0.37, "Hirshfeld_spin": 0.08}], "angles_degrees": {"I–Ir–I": [150], "I–Ir–O": [105]}, "zero_point_energy_eV": 0.098, "harmonic_wavenumbers_cm⁻¹": "54 80 97 165 206 979", "atoms_Å": "Ir 0.000 0.000 0.000; O -0.475 0.663 -1.508; I -2.091 0.184 1.515; I 2.467 -0.709 -0.331"}}], "notes_on_the_results": {"doubts": ["ωB97M-V is 0.44 eV from CCSD(T) for e⁻ + IrOI2 → IrI2⁻ + O (and over 0.35 eV for the adiabatic ionisation energy and 1 more threshold), so the main value is unsure.", "CCSD(T) is unsure, since its triples move it by 0.80 eV for e⁻ + IrOI2 → IrI2 + O⁺ + 2 e⁻ (and over 0.6 eV for 2 more thresholds).", "The spin–orbit shift, which is only rough for a transition metal's ions, is 0.80 eV for e⁻ + IrOI2 → IrOI + I⁺ + 2 e⁻ (and over 0.3 eV for 4 more thresholds).", "The triplet of IrOI2⁺ lies too close to its singlet to be sure of its spin.", "The methods disagree on the spin of IrI2⁺: the quintet is lower in PBE0-D3(BJ) and r²SCAN-D4, by up to 0.10 eV. The relaxed IrI2⁺ is taken as the triplet in every method.", "The methods disagree on the spin of IrOI: the triplet is lower in PBE0-D3(BJ), by up to 0.02 eV. The relaxed IrOI is taken as the singlet in every method.", "In ωB97M-V, IrOI is a mixture of spins (⟨S²⟩ is 0.40, against 0.00 for a pure singlet), and no energy is corrected for that.", "The quartet of IrOI⁺ lies too close to its doublet to be sure of its spin.", "In ωB97M-V, IrOI⁺ is a mixture of spins (⟨S²⟩ is 1.22, against 0.75 for a pure doublet), and no energy is corrected for that.", "The methods disagree on the spin of IrOI⁻: the quartet is lower in ωB97M-V, by up to 0.02 eV. The relaxed IrOI⁻ is taken as the doublet in every method.", "In the reference determinant of CCSD(T), IrOI⁻ is a mixture of spins (⟨S²⟩ is 0.99, against 0.75 for a pure doublet), which makes CCSD(T) and B2GP-PLYP-D3(BJ) less sure.", "In the reference determinant of B2GP-PLYP-D3(BJ), IrOI2 at the anion's structure is a mixture of spins (⟨S²⟩ is 0.95, against 0.75 for a pure doublet), which makes B2GP-PLYP-D3(BJ) less sure."]}, "run_times": ["search over shapes, conformers and spins, with the learned potential OrbMol-v2, 2 runs (3 to 4 atoms): 18 to 27 s each on 4 vCPUs (AMD EPYC).", "ωB97X-D3(BJ) relaxations of a neutral species, with its vibrations, and its single points in four functionals and with spin–orbit coupling, and its ions at that structure, its Hartree–Fock orbitals and its dipole in small fields, in PySCF, 2 runs (3 to 4 atoms): 847 to 2,017 s each on 8 vCPUs (AMD EPYC).", "CCSD(T) in a quadruple-zeta basis, in PySCF, 6 runs (4 atoms): 286 to 1,118 s each on 16 vCPUs (AMD EPYC).", "search over the ions' shapes, conformers and spins, with the learned potential OrbMol-v2, 3 runs (3 to 4 atoms): 30 to 43 s each on 4 vCPUs (AMD EPYC, Intel Xeon).", "ωB97X-D3(BJ) relaxations of a cation, with its vibrations, and its single points in four functionals and with spin–orbit coupling, in PySCF, 2 runs (3 to 4 atoms): 1,073 to 1,314 s each on 8 vCPUs (AMD EPYC).", "ωB97X-D3(BJ) relaxations of an anion, with its vibrations, and its single points in four functionals and with spin–orbit coupling, in PySCF, 2 runs (3 to 4 atoms): 1,192 to 1,875 s each on 8 vCPUs (AMD EPYC).", "CCSD(T) in a quadruple-zeta basis, in PySCF, 12 runs (3 atoms): 240 to 916 s each on 8 vCPUs (AMD EPYC, Intel Xeon).", "ωB97X-D3(BJ) relaxations of a neutral species, with its vibrations, and its single points in four functionals and with spin–orbit coupling, and its ions at that structure, its Hartree–Fock orbitals and its dipole in small fields, in PySCF, 3 runs (1 to 3 atoms): 36 to 1,635 s each on 4 vCPUs (AMD EPYC).", "CCSD(T) in a quadruple-zeta basis, in PySCF, 6 runs (1 atoms): 5 to 45 s each on 4 vCPUs (AMD EPYC).", "ωB97X-D3(BJ) relaxations of a cation, with its vibrations, and its single points in four functionals and with spin–orbit coupling, in PySCF, 3 runs (1 to 3 atoms): 7 to 1,178 s each on 4 vCPUs (AMD EPYC).", "ωB97X-D3(BJ) relaxations of an anion, with its vibrations, and its single points in four functionals and with spin–orbit coupling, in PySCF, 3 runs (1 to 3 atoms): 10 to 1,647 s each on 4 vCPUs (AMD EPYC)."]}